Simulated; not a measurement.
{"formula": "Mg6HfS8", "space_group": "Fm-3m", "property": "band gap", "method": {"name": "HSE06, without phonons or spin–orbit coupling, but for the values that name the coupling", "program": "dft", "known_error": "In our tests on 150 semiconductors to which it gave 1 to 4 eV, HSE06 missed the measured gap by 0.3 eV on average, and was up to about 1 eV too narrow in ionic ones."}, "notes": ["HSE06's band edges were sought on its k-mesh, at points where the ground state's bands lie at or near their edges, and where its own levels pointed to a narrower gap. So a place that symmetry doesn't fix is usually taken from those bands, and is only rough.", "The change that spin–orbit coupling makes to the gap is from HSE06 made self-consistent with it.", "In our tests on 16 gaps under 4 eV, HSE06 with the coupling was 0.2 eV narrower than measured on average, and it can be 1 eV narrower in an ionic crystal.", "Coordinates of k are in the reciprocal axes of the conventional cell."], "structure": {"cell": {"a": 10.428}, "sites": [["Mg", "24d", 0, 0.25, 0.25], ["Hf", "4a", 0, 0, 0], ["S", "8c", 0.25, 0.25, 0.25], ["S", "24e", 0.2441, 0, 0]], "relaxed_in": "r²SCAN", "starting_structure": "a calculated one, made by putting other elements into a structure from the Materials Project or the Crystallography Open Database and relaxing it with the learned potential PET-OMat"}, "values": {"band_gap_eV": 3.38, "gap_type": "indirect, but nearly direct", "valence_top_at": "Γ", "conduction_bottom_at": "near k = (0.56, 0, 0)", "least_direct_gap_eV": 3.4, "least_direct_gap_at": "Γ", "band_gap_with_spin_orbit_eV": 3.3, "gap_type_with_spin_orbit": "direct, or nearly so", "least_direct_gap_with_spin_orbit_eV": 3.3}, "ground_state": {"method": "r²SCAN", "program": "dft", "energy_above_hull_meV_per_atom": 10, "band_gap_eV": 2.78, "band_gap_with_spin_orbit_eV": 2.71, "magnetic_order": "none"}, "run_times": {"this_property": ["HSE06 single point with band energies, 2 runs (15 atoms): 18 s (3×3×3 k-mesh, bands at 4 k-points) and 23 s (16 k-points, bands at 1 k-point) on 16 vCPUs (AMD EPYC).", "HSE06+SOC single point with band energies (15 atoms, 16 k-points, bands at 1 k-point): 97 s on 16 vCPUs (AMD EPYC).", "Together these used 37 vCPU-minutes."]}}